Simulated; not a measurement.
{"formula": "MgNiAl", "space_group": "Pnma", "property": "optical response and colour of a metal", "method": {"name": "r²SCAN", "program": "dft", "known_error": "In our tests on 21 metals, its reflectance near 633 nm missed the measured one by 4 percentage points in the median, but by 19 to 28 in copper, TiN and AuAl₂, and in an earlier test by 38 in VN."}, "notes": ["The spectrum is that of independent particles, without local fields or spin–orbit coupling. The free electrons' damping isn't calculated, but taken as 0.1 eV. The transitions between bands are smeared by 0.1 eV, and their lifetimes, which would smooth peaks and dips, are left out.", "A reflectance is a flat surface's at normal incidence, and the colour is that of its mirror reflection in daylight. They and ε are means over polarisations. The film is free-standing and has that mean ε, and the sunlight is AM1.5G. The sphere is far smaller than the wavelength, and a value for a range is a mean over photon energy. The dip is the lowest clear local minimum from 390 to 750 nm, and its place is only rough.", "The lowest plasmon is taken as the first energy at which ε₁ rises through zero with an ε₂ under 2, or under 5 if that zero is sharp. The strongest peak of energy loss can lie far higher. Over 8 eV ε₁ often grazes zero, so the plasmon can be many eV wide, and another zero could have counted. Its energy hasn't been tested against measurement."], "structure": {"cell": {"a": 6.136, "b": 3.887, "c": 7.558}, "sites": [["Mg", "4c", 0.0304, 0.25, 0.1729], ["Ni", "4c", 0.2709, 0.25, 0.8623], ["Al", "4c", 0.1473, 0.25, 0.5519]], "relaxed_in": "r²SCAN", "starting_structure": "a guess, made by putting other elements into a known structure and scaling its cell"}, "values": {"unscreened_plasma_energy_of_free_electrons_eV": 5.75, "least_unscreened_plasma_energy_over_polarisations_eV": 5.16, "polarisation_of_plasmon_and_onset": "along b", "lowest_plasmon_eV": 15.55, "interband_onset_eV": null, "reflectance_percent": {"450 nm": 54, "550 nm": 62, "633 nm": 65, "650 nm": 65}, "permittivity_at_633_nm": {"ε1": -9.9, "ε2": 18}, "dip_in_reflectance": {"wavelength_nm": 440, "reflectance_percent": 54}, "interband_ε2": {"0.5 eV": 88, "0.75 eV": 48, "1 eV": 42, "1.25 eV": 28, "1.5 eV": 22, "2 eV": 17, "3 eV": 15, "5 eV": 4.6}, "plasmonic_quality_−ε1/ε2_at_633_nm": 0.56, "colour_CIELAB": {"L*": 83, "a*": 1, "b*": 7, "C*": 7}, "sunlight_absorbed_by_an_opaque_piece_percent": 30, "daylight_through_a_10_nm_film_percent": 28, "width_of_hyperbolic_range_eV": 0.0, "absorption_of_a_small_sphere_in_water_um2_per_um3": {"400 to 700 nm": 17, "700 to 1350 nm": 4.0}, "mean_interband_ε2_from_800_to_2500_nm": 41}, "ground_state": {"method": "r²SCAN", "program": "dft", "energy_above_hull_meV_per_atom": 135, "magnetic_order": "none"}, "notes_on_the_results": {"notes": ["The free electrons' plasma energy is 5.75 eV (5.2 along a, 6.1 along b and 5.9 along c). The plasmon is given for light polarised along b, where the crystal conducts best. With the transitions between bands, the lowest plasmon lies at 15.55 eV, where that polarisation's ε₁ rises through zero and ε₂, with the free electrons' part, is 0.49.", "For light polarised along b, the ε₂ of the transitions between bands is already over 1 at 0.3 eV, the lowest energy that is looked at, so no onset is given. A clear window, in which it stays under 1 just above the plasmon, is looked for only where the plasmon lies under 5 eV.", "At 633 nm, depending on the polarisation, it reflects 66% along a, 68% along b and 59% along c, a contrast of 9 points.", "The absorption of a small sphere of it in water has no strong, clear peak between 0.5 and 5 eV, but rises to 114 μm² per μm³ by 5 eV. The sphere's plasmon needs ε₁ near −3.5 and a small ε₂."]}, "run_times": {"this_property": ["r²SCAN single point with independent-particle optics (12 atoms, 320 k-points, 160-point k-mesh for the optics, 140 bands, k·p interpolation between the k-points): 1.8 min on 4 vCPUs (AMD EPYC)."]}}